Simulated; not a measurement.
{"film": "amorphous In–Zn oxide (In:Zn = 1:1)", "defect": "one added H", "method": "Plane-wave PAW DFT in VASP 6.6.1, with the potentials In_d, Ga_d_GW, Zn, O and H, at 450 eV, in a periodic amorphous cell of about 72 metal atoms, made self-consistent at the one k-point (¼, ¼, ¼). Each run begins with a rough one in PBEsol, which in a charged cell gives a BRMIX warning, as it starts from neutral atoms. Every run is a single point at a structure that r²SCAN relaxed in our DFT code, in a cell that a learned potential had quenched. A defect's structure is a minimum from a search about one site. It needn't be the lowest there, nor its charge the stable one. The cell has one defect for about 100 O, and a uniform background cancels any charge. Its O are matched to the perfect film's by the least movement, which also names any vacant site, and a distance from the defect is from the nearest of that site and its H. r²SCAN and LAK are meta-GGAs, and HSE06 is a screened hybrid. A shift is a core electron's binding energy, as XPS sees it, less its element's mean in the perfect cell. An initial-state shift has no hole, and is that of the depth of r²SCAN's 1s level, for the metals too. A shift with the hole comes from the cost in total energy of taking an electron from one atom's O 1s, In 3d, Ga 2p or Zn 2p shell and out of the cell, while the valence electrons relax, without spin, and the atoms and the other core electrons are held. That cost less the 1s level's depth is set against its mean over eight O, or two atoms of that metal, drawn at random from the perfect cell, and the difference is added to the initial-state shift. A defect's cell is aligned with the perfect one on the levels of the half of the atoms that lie furthest from the defect. The atoms described are any hydroxyl's O, the nearest metal to any H on metal and, where electrons are trapped, the nearby metal or pair of metals whose spheres gain most s electrons in r²SCAN. Beside an H, those must also match the metals that hold the electrons in our DFT code. If that leaves no O or no metal, the most changed one is added, which is that within 4 Å whose 1s level the defect moves most, up or down. In, Ga and Zn count as bonded to O within 2.65, 2.35 and 2.5 Å, and to H within 2.45, 2.2 and 2.25, and H to O within 1.3.", "film's_making": "The film is modelled by 7 cubic, periodic and stoichiometric cells of 162 atoms, with no surface and no hydrogen of their own. A learned potential cooled each from a melt, at 10 K/ps from 1,900 to 700 K, at no pressure. 5 more of this film's cells were dropped for beginning to crystallise. r²SCAN relaxed the cells to zero pressure, though a cube keeps a shear stress of about 1 GPa, and aged them: it put a vacancy (neutral, and +2) or a proton at each O, or a hydride beside each metal atom, relaxed, undid that and relaxed again, and kept any form that was over 0.04 eV lower with no O–O or metal–metal bond. A wider search can still find lower ones. A sputtered or ALD film isn't made so, and its structure may differ.", "known_errors": "An initial-state shift can have the wrong sign beside a defect: in our first 450 or so defects, r²SCAN's hole added 0.4 to 1.0 eV at a hydroxyl, and took 0.3 to 1.0 eV from a metal with trapped electrons, 0.2 ± 0.1 from a hydride's metal and 0.1 ± 0.2 from an O beside a vacancy. Beside a charged defect that was alone, with no free carriers, the shifts would be roughly 0.2 eV higher for each positive charge and lower for each negative one, which can be 100% of them, and that isn't added. The few drawn atoms leave the zero of the shifts with a hole unsure by about 0.04 eV, or 8% of a shift of 0.5 eV. In five defects' cells, a cutoff of 600 eV or four k-points moved r²SCAN's shifts by at most 0.01 eV, or 2% of their mean size. Between gases, such shifts were within about 5% of those of PySCF with all electrons, though each metal had only two or three gases. No larger cell was tried, and no second code has repeated a film.", "lab_check": "Against hydroxyls' measured O 1s shifts in eight crystalline hydroxides and oxyhydroxides, r²SCAN's were 14% (0.16 eV) off on average, mostly too small, which passes our bar of 25%. LAK's and HSE06's were 12% off. In amorphous InGaZnO₄, ZnGa₂O₄ and ZnAl₂O₄, seven separations of O 1s from a metal's line, less the same in that metal's own oxide, were 92% (0.23 eV) off in r²SCAN, which misses that bar, though the sources themselves scatter by 0.1 to 0.3 eV. The shifts of metal–metal bonds in GaSe and InSe had the right sign and were 33% too small, but are too few for a test. No shift at a vacancy or a hydride was checked.", "series": "XPS shifts: added H atoms in amorphous In–Zn oxide (In:Zn = 1:1)", "cell": {"name": "cell 7, site 131", "atoms_with_no_defect": "In36 Zn36 O90", "side_Å": 12.81, "film's_density_g/cm³": 6.32}, "charge": "−1", "hydrogen_is": "a hydroxyl", "atoms_within_4_Å_of_the_defect_or_described_below,_by_their_numbers_in_this_cell,_xyz_in_Å": "H 162: 0.00 0.00 0.00; O 158: 0.50 0.84 0.24; O 117: -0.69 -1.33 -0.63; O 139: -0.90 -0.62 2.23; In 5: 2.06 0.74 -1.19; In 4: 0.43 1.02 2.41; In 18: -0.69 -2.48 1.17; In 10: -2.38 -0.31 -1.51; O 121: -1.66 1.72 -1.55; In 6: -1.90 2.43 0.44; O 126: 2.27 -1.42 -1.62; In 25: 0.43 -2.07 -2.38; O 131: 1.03 0.89 -3.04; O 90: -3.30 0.67 0.40; Zn 41: -2.89 -0.24 2.06; Zn 40: -0.26 2.33 -2.76; O 89: -1.27 2.37 2.47; O 149: 2.15 -0.50 2.96; O 82: 1.25 -3.37 1.01; O 78: 3.68 0.66 0.10; O 103: -0.23 3.76 0.36; O 113: -1.45 -1.33 -3.23; Zn 44: 3.22 0.85 1.97; O 133: 2.09 2.41 2.22; Zn 53: 2.64 -2.88 -0.33; Zn 37: -3.38 4.48 -0.38", "about_this_form": ["A wider search in r²SCAN has since found a lower form at this site and charge.", "In r²SCAN this form's highest filled level lies over the conduction edge or within 0.3 eV of it, so in a larger cell the band may take its electrons.", "Its H is bonded as at charge +1, and metals nearby trap the two further electrons. Except in Ga-rich films with no In, such forms nearly always lie over their site's form at +1 in HSE06, even with the Fermi level at the conduction edge."], "atoms": [{"line": "O 1s of atom 158", "is": "a hydroxyl's O", "neighbours_(and_how_many_O_each_metal_has)": "In at 2.12 Å (6 O), In at 2.18 Å (6 O); H at 1.007 Å", "from_the_defect_Å": 1.01, "in_the_perfect_film": "Zn at 2.09 Å (4 O), In at 2.15 Å (6 O), In at 2.17 Å (5 O), In at 2.21 Å (6 O)", "moved_from_there_Å": 0.76, "initial-state_shift_in_r²SCAN_eV": 0.42, "of_which_the_change_from_the_perfect_film_eV": 0.09, "shift_with_the_hole_eV": {"r²SCAN": 1.02, "LAK": 1.17, "HSE06": 1.0}}, {"line": "In 3d of atom 6", "is": "a metal with a share of the trapped electrons", "neighbours": "O at 2.12, 2.13, 2.14 and 2.24 Å; nearest metal Zn at 2.66 Å", "from_the_defect_Å": 3.12, "in_the_perfect_film": "O at 2.06, 2.10, 2.10, 2.15 and 2.17 Å; nearest metal In at 3.06 Å", "moved_from_there_Å": 0.58, "s_electrons_gained_in_r²SCAN": 0.09, "initial-state_shift_in_r²SCAN_eV": 0.01, "of_which_the_change_from_the_perfect_film_eV": 0.01, "shift_with_the_hole_eV": {"r²SCAN": -0.74, "LAK": -0.82, "HSE06": -0.9}}, {"line": "Zn 2p of atom 37", "is": "a metal with a share of the trapped electrons", "neighbours": "O at 1.86, 1.99 and 2.01 Å; nearest metal In at 2.66 Å", "from_the_defect_Å": 5.62, "in_the_perfect_film": "O at 1.86, 1.93, 2.00 and 2.02 Å; nearest metal Zn at 2.75 Å", "moved_from_there_Å": 0.17, "s_electrons_gained_in_r²SCAN": 0.06, "initial-state_shift_in_r²SCAN_eV": 0.72, "of_which_the_change_from_the_perfect_film_eV": 0.62, "shift_with_the_hole_eV": {"r²SCAN": -0.31, "LAK": -0.45, "HSE06": -0.47}}], "other_atoms_within_4_Å": {"columns": "the atom (and its neighbours), its distance from the defect in Å, its initial-state shift in r²SCAN, and the change in that from the perfect film, in eV", "rows": ["O 117 (In3) 1.62 -0.16 0.08", "O 139 (In3Zn) 2.49 -0.35 -0.11", "In 5 (6 O) 2.49 -0.16 -0.27", "In 4 (6 O) 2.65 -0.34 -0.11", "In 18 (5 O) 2.83 -0.15 -0.01", "In 10 (6 O) 2.84 -0.02 -0.15", "O 121 (In3Zn) 2.84 0.01 -0.24", "O 126 (In2Zn2) 3.13 0.15 -0.04", "In 25 (5 O) 3.18 -0.06 0.07", "O 131 (In3Zn) 3.33 0.20 0.05", "O 90 (In3Zn) 3.39 0.31 -0.17", "Zn 41 (4 O) 3.55 -0.06 -0.06", "Zn 40 (4 O) 3.62 0.18 -0.03", "O 89 (In3Zn) 3.65 0.03 -0.03", "O 149 (In3Zn) 3.70 0.10 -0.08", "O 82 (In3Zn) 3.73 0.07 0.00", "O 78 (In2Zn2) 3.74 -0.48 -0.19", "O 103 (In2Zn2) 3.78 -0.24 -0.44", "O 113 (In4) 3.78 0.26 0.01", "Zn 44 (4 O) 3.87 -0.21 0.01", "O 133 (In2Zn2) 3.89 0.03 0.08", "Zn 53 (4 O) 3.92 -0.25 -0.03"]}, "initial-state_shifts_in_r²SCAN_of_the_cell's_89_O_other_than_a_hydroxyl's": {"mean_change_from_the_perfect_film_of_the_13_within_4_Å_eV": -0.08, "greatest_eV": {"here": 0.55, "at_the_same_sites_in_the_perfect_film": 0.75}, "number_over_+0.8_eV": {"here": 0, "at_the_same_sites_in_the_perfect_film": 0}}, "rough_addition_to_the_shifts_beside_the_defect_if_it_were_alone,_with_no_background_or_free_carriers,_as_a_point_charge_in_the_film's_calculated_static_permittivity_eV": -0.18, "mean_seconds_for_one_hole_on_16_vCPUs,_with_the_last_two_starting_from_r²SCAN's_orbitals": {"the start in PBEsol": 222, "r²SCAN": 446, "LAK": 504, "HSE06": 2143}, "run_times": ["r²SCAN ground state, with core levels and field gradients, in VASP, 2 runs (162 to 163 atoms): 517 to 746 s each on 16 vCPUs (AMD EPYC).", "single points with a core hole in r²SCAN, then LAK, then HSE06, in VASP, 3 runs (163 atoms): 2,468 to 3,829 s each on 16 vCPUs (AMD EPYC, Intel Xeon).", "LAK ground state, with core levels and field gradients, in VASP (163 atoms): 809 s on 16 vCPUs (AMD EPYC).", "HSE06 ground state, with core levels and field gradients, in VASP (163 atoms): 2,719 s on 16 vCPUs (AMD EPYC)."]}